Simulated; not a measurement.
{"formula": "Pa2H5", "space_group": "Ibam", "property": "plasma frequency and Fermi velocity", "method": {"name": "r²SCAN", "program": "The DFT code and BoltzTraP2 26.3.1", "known_error": "In our tests on 28 metals, its plasma frequencies missed the measured ones by 13% in the median and were mostly too high, most of all in the magnets Fe and FeSn, at 1.7 and 2.6 times the measured."}, "notes": ["BoltzTraP2 interpolated the bands from 639 irreducible k-points. The sums over the Fermi surface are at 300 K, without spin–orbit coupling. The plasma frequency is Drude's, unscreened. All electrons are taken to have one mean free path λ, which isn't calculated. Correlations that make electrons heavier are left out.", "In reality an actinide's 5f bands are much changed by spin–orbit coupling and by correlation, which are left out, so these figures are only a rough guide wherever those bands reach the Fermi level.", "The remaining notes are on the crystal's structure and ground state.", "Few compounds of Pa have been made, so a missing competing phase is likelier than usual.", "DFT can miss strong correlation in the 5f bands of protactinium, so the real states at the Fermi level may be quite different."], "caution": "The crystal's structure or ground state is in some doubt; see the notes after the results.", "values": {"plasma_frequency_eV": 3.33, "rms_fermi_velocity_1e5_m_per_s": 2.99, "resistivity_times_mean_free_path_1e-16_ohm_m2": 13.9, "lowest_plasma_frequency_eV": 3.03, "highest_plasma_frequency_eV": 3.5, "resistivity_times_mean_free_path_along_best_axis_1e-16_ohm_m2": 12.4, "resistivity_times_mean_free_path_along_worst_axis_1e-16_ohm_m2": 15.4}, "structure": {"cell": {"a": 5.724, "b": 11.429, "c": 4.215}, "sites": [["Pa", "8j", 0.2467, 0.3756, 0], ["H", "4a", 0, 0, 0.25], ["H", "8g", 0, 0.2488, 0.25], ["H", "8j", 0.1363, 0.5685, 0]], "relaxed_in": "r²SCAN", "starting_structure": "a calculated one from the Alexandria database"}, "ground_state": {"method": "r²SCAN", "program": "dft", "energy_above_hull_meV_per_atom": 26, "magnetic_order": "none"}, "notes_on_the_results": {"notes": ["The plasma frequency is 3.50 eV along a, 3.44 along b and 3.03 along c, with a root mean square of 3.33. On their own k-mesh, these sums have 0.47 states per eV and atom at the Fermi level.", "The resistivity times λ is 12.4 × 10⁻¹⁶ Ω m² along a, 14.1 along b and 15.4 along c, with a harmonic mean of 13.9.", "The remaining notes are on the crystal's structure and ground state.", "Learned potentials relaxed some other structures of this formula and put them higher, and DFT didn't calculate them, so one may still be lower."]}, "run_times": {"this_property": ["r²SCAN single point with band energies, 5 runs (14 atoms, 320 k-points): from 8 s (bands at 100 k-points) to 15 s (bands at 639 k-points) on 16 vCPUs, summing to 51 s.", "BoltzTraP2, band interpolation and Boltzmann transport, 3 runs (14 atoms, 11 bands): from 3 s (100 irreducible k-points) to 5 s (639 irreducible k-points) on 4 vCPUs (AMD EPYC), summing to 12 s.", "Together these used 14 vCPU-minutes."]}}